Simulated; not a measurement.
{"formula": "NiCr2GeO6", "space_group": "R3", "property": "Bader charges", "method": {"name": "r²SCAN+U (U = 2.4 eV on Ni and 1 eV on Cr), with Bader's analysis of the density", "program": "our DFT code", "known_error": "In our tests on over 100 crystals, our DFT code's and VASP's mean charges of an element differed by 0.01 e in the median, and by about 0.3 e at most, in perchlorates, where our DFT code's match a calculation with all the electrons."}, "notes": ["A Bader charge is not an oxidation state: in a salt it's usually smaller, and in an alloy it also counts how the atoms share the space.", "Our own script averages the atoms' charges, and gives any maximum of the density on a bond between two like atoms of a non-metal or metalloid to those atoms.", "The remaining notes are on the crystal's structure and ground state.", "In our tests on oxides, the gap in r²SCAN with a U missed measured ones by 0.5 eV on average, and was about as often too wide as too narrow.", "r²SCAN+U can choose the wrong magnetic order, or give one to a crystal that really has none."], "values": {"mean_charges_e": {"Ni": 1.34, "Cr": 1.88, "Ge": 2.5, "O": -1.27}, "mean_basin_volumes_Å3": {"Ni": 8.7, "Cr": 7.7, "Ge": 6.3, "O": 11.1}}, "structure": {"cell": {"a": 4.976, "c": 13.542}, "sites": [["Ni", "3a", 0, 0, 0], ["Cr", "3a", 0, 0, 0.2026], ["Cr", "3a", 0, 0, 0.704], ["Ge", "3a", 0, 0, 0.505], ["O", "9b", 0.0104, 0.357, 0.7755], ["O", "9b", 0.045, 0.6753, 0.2689]], "relaxed_in": "r²SCAN+U (U = 2.4 eV on Ni and 1 eV on Cr)", "starting_structure": "a calculated one from the Alexandria database"}, "ground_state": {"method": "r²SCAN+U", "program": "our DFT code", "energy_above_hull_meV_per_atom": 25, "magnetic_order": "ferrimagnetic"}, "run_times": {"this_property": ["Our DFT code, r²SCAN+U single point with Bader charges (10 atoms, 432 k-points, spin-polarised): 84 s on 4 vCPUs (AMD EPYC)."]}}